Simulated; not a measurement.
{"property": "capture of carriers at a defect's level", "host": "wurtzite GaN", "formula": "GaN", "space_group": "P6_3mc", "defect": "Cd on a site of Ga next to an interstitial F", "symbol": "Cd_Ga–F_i", "level": "(0/-1)", "method": "Every value is calculated by DFT, and not measured, in our plane-wave PAW DFT code. Each is under its method's name: the screened hybrid HSE06; DD-r²SCAN, which is r²SCAN with a share of 1/ε∞ = 0.184 of unscreened exact exchange; the middle-range hybrid HISS; or plain r²SCAN, whose gap is too narrow. The cell has 156 sites, on r²SCAN's lattice, with one mean-value k-point and smooth cutoffs centred on 510 eV (HSE06 and HISS) and 570 eV (DD-r²SCAN and r²SCAN). Each charge's start came from a search of many sites, shapes and spins in r²SCAN and HSE06, on an earlier build. HSE06 relaxed those starts. To find two states that a downhill path joins, one charge's structure is then given the other charge and relaxed. Each method relaxed both states at those spins, and followed each along the line through the minima, with closed shells kept unpolarised. Lower electronic states were searched for at both minima's structures, and not at the other points. The points take a looser SCF tolerance than the default, which moved a test's energy by under 0.2 meV. Where the carrier leaves its orbital on the defect, the difference of the two curves is extended as a straight line. Levels have Kumagai and Oba's correction (Phys. Rev. B 89, 195205), and count from that method's own band edges. The ions beyond the cell are added, as a second vibration that a point charge displaces, to the relaxation energies, Huang–Rhys factors, light, barriers and cross-sections. Cross-sections follow Alkauskas, Yan and Van de Walle (Phys. Rev. B 90, 075202), on each method's anharmonic curves. All take HSE06's electron–phonon coupling with the bands within 26 meV of the edge, uncorrected for the cell's charge, and a point charge's Sommerfeld factor at HSE06's harmonic mean mass. That analysis is by our own code. There is no spin–orbit coupling, dispersion term, vibrational entropy or narrowing of the gap by vibrations.", "lab_check": {"result": "This kind missed most of the marks that were set before it was compared with measurements. Only its levels passed. The figures are HSE06's, mostly for Si, Ge and GaN, and no gate oxide or silicon nitride was checked.", "levels": "Passed in HSE06 and DD-r²SCAN, and missed in the other two. 55 of 57 were found, and missed by 0.13 eV on average (10% of the gap), and by up to 0.67. DD-r²SCAN's missed by 0.13, HISS's by 0.18 and r²SCAN's by 0.28. Differences within a host missed by 0.14 eV, which is 90% of their mean size, though those over 0.2 eV had the right sign in 93% of pairs. The only three in oxides (Ga₂O₃ and ZnO) were all about 0.4 eV too shallow (34 to 71% of their depth). HSE06's gaps of GaN and AlN are 8% too narrow, and the other hybrids' 5 to 16% too wide. Oxides' gaps may be further off.", "relaxation_energies": "Missed. 20 were too large by 0.17 eV on average (53% of the measured mean), as an offset and not a factor, and the other hybrids' were larger still. In GaN about 0.07 eV of that comes from how the measured ones are defined. Changes within a host were good to 28%, and those over 0.1 eV had the right sign in 96% of pairs. Ten phonon energies were 37% too low, largely as they leave out the ions beyond the cell.", "light": "Missed. All 16 energies were too low, by 0.45 eV on average (17%; DD-r²SCAN's missed by 12% and HISS's by 11%) and by up to 1.3 in ZnO, though changes over 0.2 eV within a host all had the right sign. Ten widths in GaN were within 11% on average, but their order was unreliable.", "cross_sections": "Missed badly. 30 of 44 got a value. The 16 that release under three times their relaxation energy were off by a median factor of 10, and by up to 10⁵. The other 14 were off by a median factor of about 6,000, and by up to 10¹⁰ or more, nearly all too low, as were all 7 at attractive centres.", "barriers": "Missed. The cross-sections' own had a value for only 11, which missed by 0.02 eV on average, or as much as their size. Of the 16 classical barriers on the curves, 8 were under 0.1 eV, and the rest were 0.12 to 2.3 eV. So a high barrier or a small cross-section here doesn't show that the real capture is slow."}, "known_error": "A random sample, of 69 levels of 25 defects, was repeated in HSE06 in a cell about twice as large, at one k-point. In gaps over 2 eV the levels moved by 0.3% of the gap on average, the relaxation energies by 1.5% of their mean and the barriers by 5% of theirs. In narrower gaps those were 1.3%, 7% and 27%, the last mostly in a few cases. Cross-sections typically moved under twofold, but at worst by over 10⁵ (in Ge). By the later, fuller set of those repeats, about one in nine distances between the minima, and one in seven Huang–Rhys factors, moved by 10% or more. Searching 26 crossings in all coordinates changed their barriers by about 20% of their mean, and lowered 5 by over 0.1 eV. In a small cell, VASP's HSE06 repeated 172 sums of the two relaxation energies to 0.3% of their mean in the wider gaps, and to 0.5% in the narrower. In one more it ended in another electronic state, and was 55% higher. A barrier that rests on an extended curve is rough. Searching 61 defects again, with three times the random moves, found a lower state at 7 of their 183 stable charges (4%).", "definitions": "Q is the mass-weighted distance along the straight line from the higher charge's minimum (x = 0) to the lower's (x = 1). A charge's relaxation energy is its energy at the other's structure above its own minimum. Its phonon energy is from the cell's curvature along Q about that minimum, and its Huang–Rhys factor counts the phonons in its relaxation. A barrier on the curves is the least classical energy at which the two states meet, with the carrier at its band's edge. Tunnelling or a crossing off the line can make a real activation energy far lower, and a repulsive centre's field adds to it. Marcus's is (released − λ)²/4λ, for the mean relaxation energy λ, where the two are within twofold. A capture is inverted if it releases more than the final charge's relaxation energy. Light's energies are vertical ones, between the level and that band's edge. They're given where they lie in the gap and both charges keep the carrier on the defect, and don't show that it glows. A width is at half height, for a Gaussian. It takes one vibration along the line for all those in the cell, and so is narrower than they would give wherever soft and stiff ones both take part. A cross-section is for direct capture by many phonons alone, into one final structure, and is the coefficient over √(3kT/m), with the density-of-states mass. It leaves out capture through excited or hydrogen-like states, other vibrations, Auger capture and light, so a real one can be far larger. The carrier is taken to be in its band, though many oxides trap holes by themselves. A host's atom between the sites, with an empty site beside it, has sometimes just swung aside by about 1 Å, with its bonds whole. A small v is a vacancy.", "notes_with_values_in_HSE06_unless_they_name_another_method": ["Some of these results are doubtful; see the notes after them."], "band_gap_eV": {"HSE06": 3.21, "DD-r²SCAN": 3.69, "HISS": 4.06, "r²SCAN": 2.36}, "level_above_valence_band_eV": {"HSE06": 0.84, "DD-r²SCAN": 1.12, "HISS": 1.24, "r²SCAN": 0.39}, "distance_between_the_minima_u½Å": {"HSE06": 2.58, "DD-r²SCAN": 2.6, "HISS": 2.88, "r²SCAN": 2.11}, "longest_move_of_an_atom_Å": {"HSE06": 0.29, "DD-r²SCAN": 0.29, "HISS": 0.32, "r²SCAN": 0.24}, "part_of_each_relaxation_energy_from_ions_beyond_the_cell_eV": 0.14, "states": [{"charge": 0, "net_spin_μB": 0, "structure_in_HSE06": "One Cd lies on a 4-fold site of Ga, with 4 N at 2.10 to 2.50 Å and 1 F at 2.18 Å. One F lies between the sites, with 5 Ga at 2.11 to 2.54 Å, 1 Cd at 2.18 Å and 4 N at 2.22 to 2.45 Å. Those two atoms are 2.18 Å apart.", "relaxation_is_a_rough_one_from_an_extended_curve_in": "r²SCAN", "relaxation_energy_eV": {"HSE06": 0.65, "DD-r²SCAN": 0.7, "HISS": 0.86, "r²SCAN": 0.52}, "phonon_energy_meV": {"HSE06": 26, "DD-r²SCAN": 27, "HISS": 27, "r²SCAN": 26}, "Huang_Rhys_factor": {"HSE06": 21.0, "DD-r²SCAN": 22.0, "HISS": 28.0, "r²SCAN": 16.0}}, {"charge": -1, "net_spin_μB": 1, "structure_in_HSE06": "One Cd lies on a 4-fold site of Ga, with 4 N at 2.15 to 2.52 Å and 1 F at 2.37 Å. One F lies between the sites, with 4 Ga at 1.98 to 2.51 Å, 5 N at 2.25 to 2.53 Å and 1 Cd at 2.37 Å. Those two atoms are 2.37 Å apart.", "relaxation_energy_eV": {"HSE06": 0.97, "DD-r²SCAN": 1.01, "HISS": 1.17}, "phonon_energy_meV": {"HSE06": 37, "DD-r²SCAN": 37, "HISS": 37, "r²SCAN": 37}, "Huang_Rhys_factor": {"HSE06": 24.0, "DD-r²SCAN": 25.0, "HISS": 29.0, "r²SCAN": 16.0}}], "electron_capture": {"reaction": "Cd_Ga–F_i(0) + e⁻ → Cd_Ga–F_i(-1)", "centre": "neutral", "energy_released_eV": {"HSE06": 2.37, "DD-r²SCAN": 2.57, "HISS": 2.82, "r²SCAN": 1.97}, "barrier_rests_on_an_extended_curve_in": "HSE06, DD-r²SCAN, HISS and r²SCAN", "barrier_on_the_curves_eV": {"HSE06": "0.4 to 0.5, by whether the extension is straight or follows the carrier's eigenvalue, whose 0.4 is usually the nearer", "r²SCAN": "0.3 to 0.5, by whether the extension is straight or follows the carrier's eigenvalue, whose 0.3 is usually the nearer"}, "Marcus's_barrier_eV": {"HSE06": 0.76, "DD-r²SCAN": 0.86, "HISS": 0.81, "r²SCAN": 0.79}, "emitted_light_eV": {"HSE06": 1.4, "DD-r²SCAN": 1.56, "HISS": 1.65, "r²SCAN": 1.3}, "its_width_at_0_K_eV": {"HSE06": 0.43, "DD-r²SCAN": 0.47, "HISS": 0.49}, "absorbed_light_that_frees_the_carrier_eV": {"HSE06": 3.02, "DD-r²SCAN": 3.27, "HISS": 3.68}, "direct_multiphonon_cross_section_at_300_K_cm²": {"DD-r²SCAN": 8.8e-22, "HISS": 1.1e-21}, "its_range_among_the_hybrids_in_decades": 0.1, "in_HSE06": {"coupling_eV_per_u½Å": 0.012, "coupling_taken_at": "Cd_Ga–F_i(-1)", "Sommerfeld_factor_at_300_K": 1.0}}, "hole_capture": {"reaction": "Cd_Ga–F_i(-1) + h⁺ → Cd_Ga–F_i(0)", "centre": "attractive", "energy_released_eV": {"HSE06": 0.84, "DD-r²SCAN": 1.12, "HISS": 1.24, "r²SCAN": 0.39}, "barrier_rests_on_an_extended_curve_in": "HSE06, DD-r²SCAN, HISS and r²SCAN", "barrier_on_the_curves_eV": {"HSE06": 0.03, "HISS": 0.07, "r²SCAN": 0.01}, "Marcus's_barrier_eV": {"HSE06": 0.0, "DD-r²SCAN": 0.02, "HISS": 0.01, "r²SCAN": 0.02}, "emitted_light_eV": {"HSE06": 0.19, "DD-r²SCAN": 0.42, "HISS": 0.38}, "absorbed_light_that_frees_the_carrier_eV": {"HSE06": 1.81, "DD-r²SCAN": 2.13, "HISS": 2.41, "r²SCAN": 1.07}, "doubts_on_the_cross_section": "A value over 3.2e-14 cm² passes what s-wave scattering allows at 300 K, so it only shows that the capture is very fast.", "direct_multiphonon_cross_section_at_300_K_cm²": {"HSE06": 2.9e-13, "DD-r²SCAN": 4.7e-14, "HISS": 1.1e-13, "r²SCAN": 2.4e-13}, "its_range_among_the_hybrids_in_decades": 0.8, "in_HSE06": {"coupling_eV_per_u½Å": 0.041, "coupling_taken_at": "Cd_Ga–F_i(0)", "Sommerfeld_factor_at_300_K": 12.0, "coefficient_at_300_K_cm³_per_s": 2.9e-06, "cross_section_cm²": {"150 K": 5.2e-13, "450 K": 2e-13}, "its_activation_energy_near_300_K_eV": -0.02}}, "agreement_between_methods": {"the_level_lies": {"in the gap's lower half": "HSE06, DD-r²SCAN, HISS and r²SCAN"}, "the_lower_barrier_on_the_curves_is": {"the hole's": "DD-r²SCAN and HISS"}, "the_electron's_capture_is": {"inverted": "HSE06, DD-r²SCAN, HISS and r²SCAN"}, "the_hole's_capture_is": {"inverted": "HSE06, DD-r²SCAN and HISS", "not inverted": "r²SCAN"}, "range_of_λ_among_the_hybrids_as_percent_of_its_mean": 23}, "atoms_in_HSE06": {"orbital_that_takes_the_carrier": "By Löwdin's projections at x = 0.5 and one k-point, which can make like atoms differ, it has 60% on N3 (mostly p) and 8% on N7 (mostly p), and 4% on the half of the atoms that is furthest from the defect.", "bonds_and_near_distances_that_change_most_Å_from_0_to_-1": ["N3–Cd1 2.500 → 2.181", "Ga3–F1 2.445 → 2.165", "Cd1–F1 2.177 → 2.371", "Ga1–F1 2.112 → 1.982", "Ga2–N3 2.001 → 1.941", "N1–Cd1 2.099 → 2.151"], "columns": "atom | place at x = 0, in Å from the defect's middle | move to x = 1, in Å | moments at x = 0 and 1, in μB | Bader charges likewise", "nearest_atoms": ["Cd1 | -0.69 -0.40 0.74 | 0.00 0.13 -0.05 | 0.00 0.04 | 1.08 1.05", "F1 | 0.69 0.40 -0.74 | 0.20 0.01 -0.21 | 0.00 0.04 | -0.80 -0.84", "N1 | -0.60 -0.35 2.83 | 0.00 -0.02 0.00 | 0.00 0.03 | -1.61 -1.64", "N2 | -2.38 -1.37 -0.07 | 0.01 -0.01 0.01 | 0.00 0.02 | -1.62 -1.64", "Ga1 | 0.99 -1.28 -1.98 | 0.01 0.00 -0.01 | 0.01 0.01 | 1.75 1.77", "Ga2 | -0.61 1.50 -1.98 | 0.00 -0.01 0.09 | -0.01 0.00 | 1.75 1.75", "N3 | -0.71 1.98 -0.04 | 0.00 -0.17 0.06 | -0.66 0.00 | -1.25 -1.63", "N4 | 1.36 -1.60 -0.04 | -0.02 0.01 0.01 | 0.66 0.66 | -1.25 -1.26", "N5 | 2.65 1.53 0.08 | 0.00 0.01 0.02 | 0.00 0.00 | -1.65 -1.65", "Ga3 | 2.56 1.48 -1.89 | -0.02 -0.02 0.01 | 0.00 0.00 | 1.72 1.74", "N6 | -0.67 -0.39 -2.61 | -0.01 -0.01 0.00 | 0.00 0.01 | -1.66 -1.67", "N7 | -2.24 4.28 0.04 | -0.02 0.04 0.00 | -0.08 0.00 | -1.66 -1.69"]}, "curves_in_HSE06": {"columns": "x | Q in u½Å | the cell's energy in eV above its own minimum, of Cd_Ga–F_i(0) | of Cd_Ga–F_i(-1). Brackets mark a point that the curve leaves out, as one charge's electrons are changing their state there or before it, and a dash one that wasn't obtained.", "points": ["-2.11 | -5.45 | 2.599 | (3.818)", "-1.56 | -4.03 | 1.404 | (2.535)", "-1.03 | -2.66 | 0.606 | (1.648)", "-0.51 | -1.32 | 0.146 | (1.092)", "0.00 | 0.00 | 0.000 | 0.825", "0.25 | 0.65 | 0.034 | 0.499", "0.50 | 1.29 | 0.133 | 0.235", "0.75 | 1.94 | 0.292 | 0.062", "1.00 | 2.58 | 0.502 | 0.000", "1.38 | 3.56 | (0.822) | 0.170", "1.70 | 4.39 | – | 0.637", "2.00 | 5.17 | – | 1.443", "2.29 | 5.90 | – | 2.654"]}, "host_crystal": {"primitive_cell_Å": ["3.1839 0.0000 0.0000", "-1.5920 2.7574 0.0000", "0.0000 0.0000 5.1846"], "supercell_matrix": [[3, -1, 1], [-2, -3, 2], [1, -2, -2]], "nearest_image_Å": 12.6, "means_over_directions_in_r²SCAN": {"optical_permittivity": 5.43, "static_permittivity": 9.95, "mean_longitudinal_optical_phonon_meV": 91}, "masses_of_one_band_and_valley_in_HSE06": {"electron": {"density_of_states": 0.2, "harmonic_mean": 0.2}, "hole": {"density_of_states": 1.4, "harmonic_mean": 0.51}}}, "notes_on_the_results": {"notes_with_values_in_HSE06_unless_they_name_another_method": ["This Cd_Ga–F_i(0) lies 0.12 eV above the lowest that was found at that charge, and so is metastable. The level between the two charges' lowest states is at 0.96 eV from the valence band's edge.", "Cd_Ga–F_i(0) has opposed moments, and may be a broken-symmetry stand-in for its true spin state.", "In HSE06, DD-r²SCAN, HISS and r²SCAN Cd_Ga–F_i(-1) changes its electronic state on the way to the conduction band, probably as its remaining hole hops to the carrier's atom. Its curve is extended from before that change.", "In r²SCAN the curves leave out one or more points at or between the minima, from where the energy or slope breaks from their trend, so barriers beyond that are less sure."]}, "run_times": ["HSE06 relaxation and search for lower electronic states in our DFT code, 4 runs (157 atoms): 20 to 67 s each on one H100.", "HSE06 in our DFT code: both charges' relaxations, the points of both curves, and the searches for lower electronic states (157 atoms): 262 s on one H100.", "HSE06 relaxation of the perfect supercell, and band edges in the primitive cell, in our DFT code (156 atoms): 16 s on one H200.", "HSE06 electron–phonon couplings with the band edges in our DFT code (157 atoms): 169 s on one H100.", "DD-r²SCAN in our DFT code: both charges' relaxations, the points of both curves, and the searches for lower electronic states (157 atoms): 310 s on one H100.", "DD-r²SCAN relaxation of the perfect supercell, and band edges in the primitive cell, in our DFT code (156 atoms): 23 s on one H200.", "HISS in our DFT code: both charges' relaxations, the points of both curves, and the searches for lower electronic states (157 atoms): 304 s on one H100.", "HISS relaxation of the perfect supercell, and band edges in the primitive cell, in our DFT code (156 atoms): 27 s on one H200.", "r²SCAN in our DFT code: both charges' relaxations, the points of both curves, and the searches for lower electronic states (157 atoms): 1,491 s on 32 vCPUs (AMD EPYC 9755).", "r²SCAN relaxation of the perfect supercell, and band edges in the primitive cell, in our DFT code (156 atoms): 24 s on 32 vCPUs (AMD EPYC)."]}